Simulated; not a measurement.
{"formula": "TiNi6In", "space_group": "P4/mmm", "property": "electric field gradients and quadrupole couplings", "method": {"name": "r²SCAN", "program": "our DFT code", "known_error": "In our tests on 74 crystals, none a known magnet or with a U, 83 quadrupole couplings lay typically 10% from the measured ones, but small ones can be far off, and in four salts with nearly degenerate d orbitals Fe's Mössbauer splittings were mostly 1.6 to 3 times too large."}, "notes": ["The gradients are for atoms at rest. Vzz is the tensor's principal value of largest size. A coupling is the size of eQVzz/h, for the isotope's tabulated quadrupole moment Q (Stone, IAEA, INDC(NDS)-0833, 2021). A site's number counts its element's sites in the structure's order.", "Spin–orbit coupling is left out, which can move the gradients at and beside In. In our tests it moved some heavy elements' by next to nothing, and Bi's in Bi₂Se₃ by over half.", "The gradients are those of the magnetic state, whose order, uneven filling of the orbitals or slight distortion can give a site a gradient or an asymmetry that the structure's symmetry forbids. Where it makes a site's atoms differ, the largest is given. An NQR line leaves out the hyperfine field of that order, which would split it."], "caution": "Some of these results are doubtful; see the notes after them.", "values": {"sites": {"Ti": {"Vzz_1e21_V_per_m2": 0.5, "asymmetry": 0.0, "isotope": "49Ti", "quadrupole_coupling_size_MHz": 3.01, "highest_NQR_line_MHz": 0.646}, "Ni1": {"Vzz_1e21_V_per_m2": -3.08, "asymmetry": 0.0, "isotope": "61Ni", "quadrupole_coupling_size_MHz": 12.1, "highest_NQR_line_MHz": 6.04}, "Ni2": {"Vzz_1e21_V_per_m2": -1.28, "asymmetry": 0.0, "isotope": "61Ni", "quadrupole_coupling_size_MHz": 5.01, "highest_NQR_line_MHz": 2.5}, "Ni3": {"Vzz_1e21_V_per_m2": -2.82, "asymmetry": 0.11, "isotope": "61Ni", "quadrupole_coupling_size_MHz": 11.1, "highest_NQR_line_MHz": 5.54}, "In": {"Vzz_1e21_V_per_m2": 1.29, "asymmetry": 0.0, "Vzz_axis": "along c", "isotope": "115In", "quadrupole_coupling_size_MHz": 24.1, "highest_NQR_line_MHz": 4.02}}}, "structure": {"cell": {"a": 3.64, "c": 7.232}, "sites": [["Ti", "1a", 0, 0, 0], ["Ni", "1c", 0.5, 0.5, 0], ["Ni", "1d", 0.5, 0.5, 0.5], ["Ni", "4i", 0, 0.5, 0.2382], ["In", "1b", 0, 0, 0.5]], "relaxed_in": "r²SCAN", "starting_structure": "a guess, made by putting other elements into another crystal's structure, and relaxing or resizing it with learned potentials"}, "ground_state": {"method": "r²SCAN", "program": "our DFT code", "energy_above_hull_meV_per_atom": 25, "magnetic_order": "ferromagnetic", "kind_of_order_is_decided_in_this_method": false}, "notes_on_the_results": {"notes": ["By Löwdin's projections, In's p orbital along the axis of Vzz holds 0.91 electrons, and the two across it 0.86 each on average. These counts move charge from anions to cations, so they compare only between sites with like neighbours, and to about 0.03 electron. In our tests an imbalance of under 0.2 electron followed the gradient poorly.", "The gradient at Ni1, Ni2 and Ni3 is less sure than the known error says. In our repeats of gradients over 0.3 × 10²¹ V/m² that passed our other checks, our DFT code's and VASP's sizes differed by over a quarter at 17 of 48 sites of Ni and 12 of 44 of Ir, against 4% of all others.", "At Ti, Ni1, Ni2 and Ni3, a coarser mesh of k-points may change the gradient by up to a quarter, or by 0.04 × 10²¹ V/m² where it is small.", "The remaining notes are on the crystal's structure and ground state.", "The magnetic order is undecided, since the lowest states are too close to rank with confidence. DFT often gives a metal weak moments that the real one lacks, so this one's may not be real."]}, "run_times": {"this_property": ["Our DFT code, r²SCAN single point with electric field gradients, 2 runs (8 atoms, spin-polarised): 44 s (1,960 k-points) and 69 s (3,872 k-points) on 16 vCPUs (AMD EPYC).", "Our DFT code, r²SCAN single point (8 atoms, 968 k-points, spin-polarised): 1.7 min on 4 vCPUs (AMD EPYC).", "Together these used 37 vCPU-minutes."]}}